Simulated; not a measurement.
{"formula": "Sr6PdPt", "space_group": "R-3", "property": "electric field gradients and quadrupole couplings", "method": {"name": "r²SCAN", "program": "our DFT code", "known_error": "In our tests on 74 crystals, 83 quadrupole couplings of various elements lay typically 10% from the measured ones, and within 25% four times in five, though small ones can be far off."}, "notes": ["The gradients are for atoms at rest. Vzz is the tensor's principal value of largest size. A coupling is the size of eQVzz/h, for the isotope's tabulated quadrupole moment Q (Stone, IAEA, INDC(NDS)-0833, 2021). The gradients are calculated with harder PAW data than usual, which can change the gradients at elements other than Pt by about a tenth.", "Spin–orbit coupling is left out, which can move the gradients at and beside Pt. In our tests it moved some heavy elements' by next to nothing, and Bi's in Bi₂Se₃ by over half.", "The gradient at Pd and Pt is what is left of large parts that cancel. In our repeats of gradients over 0.3 × 10²¹ V/m² that passed our other checks, our DFT code's and VASP's sizes differed by over a quarter at 3 of 36 sites of Pd and 12 of 55 of Pt."], "caution": "Some of these results are doubtful; see the notes after them.", "structure": {"cell": {"a": 7.454, "c": 21.514}, "sites": [["Sr", "18f", 0.0029, 0.3465, 0.2493], ["Pd", "3a", 0, 0, 0], ["Pt", "3b", 0, 0, 0.5]], "relaxed_in": "r²SCAN", "starting_structure": "a calculated one from the Alexandria database"}, "values": {"sites": {"Sr": {"Vzz_1e21_V_per_m2": -6.26, "asymmetry": 0.24, "isotope": "87Sr", "quadrupole_coupling_size_MHz": 46.2, "highest_NQR_line_MHz": 7.66}, "Pd": {"Vzz_1e21_V_per_m2": 1.32, "asymmetry": 0.0, "isotope": "105Pd", "quadrupole_coupling_size_MHz": 21.1, "highest_NQR_line_MHz": 6.33}}}, "ground_state": {"method": "r²SCAN", "program": "our DFT code", "energy_above_hull_meV_per_atom": 11, "magnetic_order": "none"}, "notes_on_the_results": {"notes": ["By Löwdin's projections, Pt's d orbitals hold 9.20 electrons, and dxy + dx²−y² − (dxz + dyz)/2 − dz² is 0.00, with z along the axis of Vzz. These counts move charge from anions to cations, so they compare only between sites with like neighbours, and to about 0.03 electron. A positive imbalance makes Vzz more positive, but uneven p orbitals, which aren't counted, often outweigh it.", "At Sr and Pd, a coarser mesh of k-points may change the gradient by up to a quarter, or by 0.04 × 10²¹ V/m² where it is small."]}, "run_times": {"this_property": ["Our DFT code, r²SCAN single point with electric field gradients, 2 runs (8 atoms, 800 eV cutoff): 37 s (648 k-points) and 67 s (11×11×11 k-mesh) on 16 vCPUs (AMD EPYC).", "Our DFT code, r²SCAN single point (8 atoms, 320 k-points): 12 s on 16 vCPUs (AMD EPYC).", "Together these used 31 vCPU-minutes."]}}